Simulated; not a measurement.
{"formula": "Mg3(AsO4)2", "space_group": "Cmce", "property": "Bader charges", "method": {"name": "r²SCAN, with Bader's analysis of the density", "program": "our DFT code", "known_error": "In our tests on over 100 crystals, our DFT code's and VASP's mean charges of an element differed by 0.01 e in the median, and by about 0.3 e at most, in perchlorates, where our DFT code's match a calculation with all the electrons."}, "notes": ["Sites are numbered by element in the order of the structure's list, and are given only where an element's atoms differ by 0.05 e or more.", "A Bader charge is not an oxidation state: in a salt it's usually smaller, and in an alloy it also counts how the atoms share the space.", "Our own script averages the atoms' charges, and gives any maximum of the density on a bond between two like atoms of a non-metal or metalloid to those atoms.", "The remaining notes are on the crystal's structure and ground state.", "The gap in r²SCAN is typically 20 to 30% too narrow, by our tests."], "caution": "The crystal's structure or ground state is in some doubt; see the notes after the results.", "structure": {"cell": {"a": 6.02, "b": 11.293, "c": 8.195}, "sites": [["Mg", "4a", 0, 0, 0], ["Mg", "8e", 0.25, 0.1391, 0.25], ["As", "8f", 0, 0.1208, 0.6156], ["O", "8f", 0, -0.0004, 0.251], ["O", "8f", 0, 0.2457, 0.7275], ["O", "16g", 0.2314, 0.1187, 0.5001]], "relaxed_in": "r²SCAN", "starting_structure": "a calculated one from the Materials Project"}, "values": {"mean_charges_e": {"Mg": 1.77, "As": 2.85, "O": -1.38}, "charges_of_unlike_sites_e": {"O1": -1.42, "O2": -1.38, "O3": -1.35}, "mean_basin_volumes_Å3": {"Mg": 4.6, "As": 7.3, "O": 13.9}}, "ground_state": {"method": "r²SCAN", "program": "our DFT code", "energy_above_hull_meV_per_atom": 6, "magnetic_order": "none"}, "notes_on_the_results": {"notes": ["The remaining notes are on the crystal's structure and ground state.", "The crystal lies 6 meV per atom above another structure of this formula, one from the Materials Project in space group I-4."]}, "run_times": {"this_property": ["Our DFT code, r²SCAN single point with Bader charges (26 atoms, 144 k-points): 6 s on 16 vCPUs (AMD EPYC)."]}}